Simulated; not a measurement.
{"formula": "Cu2HgSnSeS3", "space_group": "Cm", "property": "point defect", "of": {"defect": "Li on Hg's site"}, "method": {"name": "HSE06 supercell at one k-point, with the atoms held where r²SCAN left them after a search in PBEsol, and corrected for its size", "program": "VASP 6.6.1, with our DFT code for the band gap and the permittivities, and pydefect 0.10.1 for the correction", "known_error": "Only two deep acceptors' levels were checked, which were 0.06 and 0.13 eV deeper than measured; those tests had no host whose gap r²SCAN closes."}, "notes": ["Charges from +1 to −1 were calculated, in a supercell of 48 atoms whose images lie 10.5 Å apart. There, at one mean-value k-point, away from Γ, VASP relaxed eight defect structures with PBEsol, and then, with r²SCAN, the best at each charge that the defect held. A relaxation stops, often at its first step in the second functional, once it is predicted to gain under 4 meV more in the first or 8 meV in the second, and that gain is counted. One that runs out of steps may have up to 50 meV left. The size correction (after Kumagai and Oba) uses a static permittivity of 14.2 to 17.0 by axis, from our DFT code's perturbation theory with r²SCAN. That functional gives this crystal next to no gap, so the permittivity is a rough one, from a coarse k-mesh that avoids the points of high symmetry.", "A shallow level's depth isn't the hybrid's own, since the model takes its mass and permittivity from the study in r²SCAN.", "The remaining notes are on the crystal's structure and ground state.", "r²SCAN puts Cu's and Ag's filled d levels too high, so such a compound's gap is typically 0.6 to 1.1 eV too narrow, and can close."], "caution": "Some of these results are doubtful; see the notes after them.", "values": {"host_band_gap_eV": 0.62, "stable_charges": [0, -1], "transition_levels": [{"charges": "0/-1", "above_valence_band_eV": 0.05, "below_conduction_band_eV": 0.57, "kind": "shallow acceptor"}]}, "structure": {"cell": {"a": 7.993, "b": 7.996, "c": 6.811, "beta": 125.59}, "sites": [["Cu", "4b", 0, 0.2354, 0], ["Hg", "2a", 0.4927, 0, 0.4815], ["Sn", "2a", 0.9855, 0, 0.4834], ["Se", "2a", 0.3779, 0, 0.7762], ["S", "2a", 0.8892, 0, 0.7654], ["S", "4b", 0.351, 0.2607, 0.2053]], "relaxed_in": "r²SCAN", "starting_structure": "a calculated one from the Open Quantum Materials Database"}, "ground_state": {"method": "r²SCAN", "program": "our DFT code", "energy_above_hull_meV_per_atom": 26, "magnetic_order": "none"}, "notes_on_the_results": {"notes": ["VASP then ran HSE06 on two of the defect's structures and on the perfect cell, with the atoms held. Those are the states that were stable in r²SCAN or might become so, and the hybrid hasn't tested any other charge. The valence-band top is the perfect cell's highest level, moved by r²SCAN's step from its k-point to the true top, and the gap of 0.6 eV is HSE06's by our DFT code. Spin–orbit coupling is left out, and may narrow that gap by up to a few tenths of an eV.", "As the Fermi level rises through the gap, the defect's charge goes from 0 to −1. (0/−1) is shallow: no deeper state of its hole was found, and a hydrogen-like model with a calculated band mass of 0.96 free-electron masses binds it by roughly 0.051 eV. No positive state was found to be stable in the gap.", "Counting from the valence-band top, the study from r²SCAN's energies, in the same gap, has (0/−1) shallow, about 0.051 eV from the valence-band top by a hydrogen-like model.", "At a charge of −1, it has 3 S at 2.47 Å and 1 Se at 2.57 Å, where Hg had 3 S at 2.58 Å and 1 Se at 2.65 Å.", "In HSE06 some of the charge is in a band at a charge of 0, so that state is left out.", "These further numbers aren't settled. A state at a charge of 0 isn't counted, since some of the charge is in a band. If it is counted, then by HSE06's own states, at 0 and −1, (0/−1) lies 0.13 eV above the valence-band top. The energy of so spread a hole depends on the cell. At its one k-point, the perfect crystal's highest filled level lies 0.14 eV below the valence-band top, and the hole gains up to 0.12 eV by exchange with itself.", "With so narrow a gap in r²SCAN the bands are far from parabolic, so the band mass is rough, and so is a shallow level's depth. Only the nearest neighbours are listed, so longer bonds may be left out.", "In r²SCAN the crystal's bands meet or nearly do, so its step to the valence-band top is rough."]}, "run_times": {"this_property": ["Our DFT code, r²SCAN single point (8 atoms, 60 k-points): 6 s on 4 vCPUs (AMD EPYC).", "Our DFT code, HSE06 single point with band energies, 2 runs (8 atoms, 80 k-points): 1.7 min (bands at 5 k-points) and 2.6 min (bands at 2 k-points) on 16 vCPUs (Intel Xeon).", "Our DFT code, HSE06 single point (8 atoms, 80 k-points): 80 s on 16 vCPUs (Intel Xeon).", "Our DFT code, r²SCAN single point with band energies (8 atoms, 5×5×5 k-mesh, bands at 4 k-points): 12 s on 4 vCPUs (AMD EPYC).", "Our DFT code, r²SCAN DFPT permittivity and Born charges with their ground state (8 atoms, 48 k-points): 3.1 min on 16 vCPUs (Intel Xeon).", "Our DFT code, r²SCAN DFPT Γ-point phonons with their ground state (8 atoms, 48 k-points): 11 min on 16 vCPUs (Intel Xeon).", "pydefect, finite-size charge corrections, 8 runs: 2 to 3 s each on 4 vCPUs (AMD EPYC), summing to 17 s.", "Its runs, timed or not, include those on the perfect crystal, and the semilocal search for the defect's structures."]}}